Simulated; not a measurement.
{"formula": "Ba2EuNbO6", "space_group": "Fm-3m", "property": "band gap", "method": {"name": "HSE06, without phonons or spin–orbit coupling", "program": "dft", "known_error": "We have no test on trivalent europium, whose empty 4f level may set the gap, and in our tests on three chalcogenides of divalent europium, whose gaps start from 4f levels, HSE06 was 1 to 1.5 eV narrower than the measured gap."}, "notes": ["The least direct gap is taken within one spin.", "HSE06 with spin–orbit coupling isn't set up here for magnets.", "Spin–orbit coupling, which is left out, splits a partly filled f shell, and may change this gap markedly.", "The remaining notes are on the crystal's structure and ground state.", "A real form can lie above another if it is made at high pressure or temperature. DFT can also misrank two forms, as r²SCAN puts rutile above anatase, and hcp Co above bcc.", "r²SCAN puts Eu's filled 4f levels too high, which narrows the gap of a compound of divalent Eu or closes it, and its volume can be 5% too small. It also binds trivalent Eu too weakly, by about 0.6 eV for each Eu atom beyond its usual error, in our test against measurement.", "r²SCAN can choose the wrong magnetic order, or give one to a crystal that really has none."], "caution": "The crystal's structure or ground state is in some doubt; see the notes after the results.", "values": {"band_gap_eV": 3.75, "gap_type": "indirect", "valence_top_at": "Γ", "conduction_bottom_at": "L", "least_direct_gap_eV": 3.92, "least_direct_gap_at": "Γ", "band_gap_with_spin_orbit_eV": null}, "structure": {"cell": {"a": 8.538}, "sites": [["Ba", "8c", 0.25, 0.25, 0.25], ["Eu", "4a", 0, 0, 0], ["Nb", "4b", 0.5, 0.5, 0.5], ["O", "24e", 0.2665, 0, 0]], "relaxed_in": "r²SCAN", "starting_structure": "a calculated one from the Materials Project"}, "ground_state": {"method": "r²SCAN", "program": "dft", "energy_above_hull_meV_per_atom": 7, "band_gap_eV": 0.57, "magnetic_order": "ferromagnetic", "kind_of_order_is_decided_in_this_method": false}, "notes_on_the_results": {"notes": ["Both edges belong to the majority spin.", "The remaining notes are on the crystal's structure and ground state.", "The crystal lies 7 meV per atom above another structure of this formula, one from the Materials Project in space group I4/m.", "Its Eu has a moment of about 6 μB, which marks it as trivalent, or nearly so. The real trivalent ion has no moment in its ground state, since its orbital moment, which is left out here, cancels its spin. r²SCAN also puts its one empty majority-spin 4f level at or just above the Fermi level, which closes any real gap or makes it far too narrow.", "The magnetic order is undecided, since the lowest states are too close to rank with confidence.", "The gap depends on the order: in r²SCAN and on the same k-points, another state, with opposed spins and no net moment, has a gap that is 0.06 eV wider.", "A distortion to a lower symmetry strains the crystal by up to 0.5% and shifts atoms by up to 0.01 Å, which is averaged out in the structure that is given."]}, "run_times": {"this_property": ["HSE06 single point with band energies (10 atoms, 50 k-points, bands at 4 k-points, spin-polarised): 28 s on 16 vCPUs (AMD EPYC)."]}}